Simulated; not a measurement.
{"formula": "Ba2Ag5Al3", "space_group": "Ibam", "property": "electric field gradients and quadrupole couplings", "method": {"name": "r²SCAN", "program": "dft", "known_error": "In our tests on 74 crystals, 83 quadrupole couplings of various elements lay typically 10% from the measured ones, and within 25% four times in five, though small ones can be far off."}, "notes": ["The gradients are for atoms at rest. Vzz is the tensor's principal value of largest size. A coupling is the size of eQVzz/h, for the isotope's tabulated quadrupole moment Q (Stone, IAEA, INDC(NDS)-0833, 2021). A site's number counts its element's sites in the structure's order."], "caution": "Some of these results are doubtful; see the notes after them.", "structure": {"cell": {"a": 11.085, "b": 13.032, "c": 6.598}, "sites": [["Ba", "8j", 0.2327, 0.1326, 0], ["Ag", "4a", 0, 0, 0.25], ["Ag", "8g", 0, 0.276, 0.25], ["Ag", "8j", 0.1561, 0.3978, 0], ["Al", "4b", 0.5, 0, 0.25], ["Al", "8j", 0.1, 0.8639, 0]], "relaxed_in": "r²SCAN", "starting_structure": "a calculated one from the Alexandria database"}, "values": {"sites": {"Ba": {"Vzz_1e21_V_per_m2": 2.79, "asymmetry": 0.1, "isotope": "137Ba", "quadrupole_coupling_size_MHz": 15.9, "highest_NQR_line_MHz": 7.98}, "Ag1": {"Vzz_1e21_V_per_m2": 10.5, "asymmetry": 0.18}, "Ag2": {"Vzz_1e21_V_per_m2": 6.07, "asymmetry": 0.49}, "Ag3": {"Vzz_1e21_V_per_m2": 9.2, "asymmetry": 0.58}, "Al1": {"Vzz_1e21_V_per_m2": -1.7, "asymmetry": 0.82, "Vzz_axis": "along a", "isotope": "27Al", "quadrupole_coupling_size_MHz": 6.01, "highest_NQR_line_MHz": 1.64}, "Al2": {"Vzz_1e21_V_per_m2": 0.75, "asymmetry": 0.35, "Vzz_axis": "along c", "isotope": "27Al", "quadrupole_coupling_size_MHz": 2.65, "highest_NQR_line_MHz": 0.778}}}, "ground_state": {"method": "r²SCAN", "program": "dft", "energy_above_hull_meV_per_atom": 98, "magnetic_order": "none"}, "notes_on_the_results": {"notes": ["By Löwdin's projections, Al1's p orbital along the axis of Vzz holds 0.92 electrons, and the two across it 0.78 each on average; Al2's p orbital along the axis of Vzz holds 0.76 electrons, and the two across it 0.84 each on average. These counts move charge from anions to cations, so they compare only between sites with like neighbours, and to about 0.03 electron. In our tests an imbalance of under 0.2 electron followed the gradient poorly.", "At Ba, Ag1, Ag2 and Ag3, a coarser mesh of k-points may change the gradient by up to a quarter, or by 0.04 × 10²¹ V/m² where it is small.", "Where the asymmetry is near 1, Vzz's sign and axis say little."]}, "run_times": {"this_property": ["r²SCAN single point with electric field gradients, 2 runs (20 atoms): 21 s (500 k-points) and 32 s (256 k-points) on 16 vCPUs.", "r²SCAN single point (20 atoms, 256 k-points): 43 s on 16 vCPUs (Intel Xeon).", "Together these used 26 vCPU-minutes."]}}